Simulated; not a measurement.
{"material": "amorphous Si₆₆Zn₁₈Al₁₆ oxide", "nominal_atomic_percent": {"Al": 5.84, "O": 63.5, "Si": 24.09, "Zn": 6.57}, "how_its_cells_were_made": "The learned potential PET-MAD-S 1.6 cooled 6 melts of about 101 atoms (starting temperature 4000 to 4400 K) at 89 to 96 K/ps, with its pressure corrected to DFT's, to 45% of their starting temperature, and then to 300 K in a few ps. VASP, in r²SCAN+rVV10 without spin, then relaxed each glass's atoms and volume at 0 K. Springs kept the hot anions from pairing. So fast a quench leaves more disorder than a real glass has, and the composition may really crystallise or unmix.", "cells": 6, "density": {"method": "The volume that VASP's r²SCAN+rVV10 gave after the learned potential's quench.", "known_error": "It was 4% from the measured density (root mean square) in 45 oxide glasses and dense films.", "g_per_cm3": 2.81}, "thermal_conductivity": {"method": "Calculated by the harmonic theory of Allen and Feldman, in r²SCAN+rVV10 without spin, by our plane-wave PAW DFT code. That relaxed each cell's atoms again at its volume, to 0.003 eV/Å, and found its force constants by perturbation theory, at 500 eV and Γ. They were interpolated to 4×4×4 wavevectors, with the long-ranged forces of the Born charges. A mode's diffusivity sums its couplings to the others by the heat flux, and we gave that sum's delta function a Gaussian's standard deviation of 1.4 to 1.5 meV, which is four spacings of the lower half of the modes. The modes have Bose–Einstein statistics, and the structure is frozen at every temperature. Anharmonicity, the long free paths of sound waves, any electrons' heat and a film's interfaces are left out.", "known_error": "It usually reads low, and it failed its check on films. For about 55 bulk oxide glasses at room temperature, it gave a median 0.8 of the measured value, and 0.65 to 1.1 for eight in ten. About a quarter of those were measured as diffusivities, which we multiplied by our own heat capacities. For 19 oxide and nitride films the median was 0.8 too, but that range was 0.5 to 1.6, and it predicted the changes between one laboratory's films no better than assuming none. In–Zn and In–Ga–Zn oxides read 0.45 to 0.75, and no oxide of Hf or Zr could be checked. Other temperatures are nearly unchecked, and the cold values can be much lower still, as Si₃N₄'s was at 100 K.", "numerical_tests": "In tests on three to fourteen oxide cells each, other k-points, a higher cutoff or HSE06 moved the value at 300 K by under 2%. Twice the atoms moved Al₂O₃'s by 2%, and SiO₂'s by −1 ± 8%. VASP's force constants, with our own sum, agreed within 3% in two cells.", "at_300_k_w_per_m_k": 0.871, "its_standard_error_over_the_cells": 0.02, "by_cell_at_300_k_w_per_m_k": {"1": 0.896, "2": 0.859, "3": 0.782, "4": 0.873, "5": 0.9, "6": 0.919}, "thermal_diffusivity_at_300_k_mm2_per_s": 0.454, "by_temperature_w_per_m_k": {"100 K": 0.436, "150 K": 0.604, "200 K": 0.722, "250 K": 0.807, "300 K": 0.871, "400 K": 0.959, "500 K": 1.01, "600 K": 1.05}}, "minimum_thermal_conductivity": {"method": "Cahill and Pohl's formula, for comparison, with the speeds of sound from Voigt's averages of VASP's r²SCAN+rVV10 elastic constants. For those a learned potential proposed how the ions follow a strain.", "known_error": "For about 75 oxides and nitrides, the value at 300 K was a median 1.0 times the measured one, and 0.7 to 1.6 for eight in ten. Such cells' Young's moduli average about a fifth under the measured ones, so the speeds are probably a tenth low.", "longitudinal_and_transverse_speeds_km_per_s": [5.57, 3.3], "at_300_k_w_per_m_k": 1.0, "at_high_temperature_w_per_m_k": 1.2}, "thermodynamics": {"method": "Our harmonic sums over the same r²SCAN+rVV10 modes of our DFT code, at constant volume.", "known_error": "They weren't checked against measurements. They leave out anharmonicity, expansion, the glass transition and the configurational entropy.", "heat_capacity_j_per_g_k": {"100 K": 0.257, "150 K": 0.395, "200 K": 0.51, "250 K": 0.606, "300 K": 0.684, "400 K": 0.802, "500 K": 0.88, "600 K": 0.933}, "vibrational_entropy_at_300_k_j_per_k_and_mole_of_atoms": 15.4, "zero_point_energy_mev_per_atom": 96.4}, "vibrations": {"method": "Our sums over the same harmonic r²SCAN+rVV10 modes and Allen–Feldman diffusivities of our DFT code, with the cells pooled. A participation ratio is 1 where all atoms share a mode's energy equally.", "known_error": "They weren't checked against measurements. In four cells of various glasses, VASP's wavenumbers agreed within about 5 cm⁻¹ (root mean square). So small a cell describes the lowest band poorly, and overstates a localised mode's participation ratio.", "columns": ["per cent of the modes", "their mean diffusivity in mm²/s", "per cent of the conductivity at 300 K", "their mean participation ratio at Γ", "per cent of the infrared intensity at Γ, by the Born charges of every cell"], "by_wavenumber_per_cm": {"0 to 100": [6.9, 0.764, 18.4, 0.25, 0.4], "100 to 200": [13.3, 0.619, 27.8, 0.39, 1.3], "200 to 300": [12.5, 0.504, 19.7, 0.45, 1.9], "300 to 400": [12.8, 0.404, 14.5, 0.47, 5.1], "400 to 500": [11.3, 0.306, 8.4, 0.43, 9.6], "500 to 600": [7.1, 0.259, 3.8, 0.33, 5.7], "600 to 700": [6.0, 0.288, 2.9, 0.32, 5.0], "700 to 800": [6.3, 0.234, 1.9, 0.26, 6.7], "800 to 900": [5.3, 0.125, 0.7, 0.16, 9.9], "900 to 1000": [4.5, 0.115, 0.4, 0.1, 15.9], "1000 to 1100": [7.2, 0.172, 0.7, 0.16, 22.5], "1100 to 1200": [5.6, 0.254, 0.6, 0.15, 13.4], "1200 to 1300": [1.2, 0.198, 0.1, 0.06, 2.7]}}, "dielectric_response": {"method": "Perturbation theory in r²SCAN+rVV10 by our DFT code, on a shifted 2×2×2 mesh, with the ions' part from the harmonic modes at Γ. One soft mode can dominate that part in a cell, so these are medians over every cell.", "known_error": "These weren't themselves checked against measurements. In 356 oxide cells both constants were a median 2% above those of a method in VASP, whose static constant erred by about 25% against measured oxides. That one was 1.6 to 1.8 times too high for five of nine films with much La or Zr, and only 0.4 to 0.6 of the four highest measured constants, those of Nb₂O₅, SrTa₂O₆, LaLuO₃ and a bismuth borate.", "electronic_dielectric_constant": 2.44, "static_dielectric_constant": 5.6, "mean_born_charges_e": {"Al": 2.72, "O": -1.67, "Si": 3.19, "Zn": 2.02}}, "run_times": ["r²SCAN+rVV10 relaxation, perturbation theory with a field and Allen–Feldman sums in our DFT code, 6 runs (99 to 104 atoms): 290 to 536 s each on 16 vCPUs (AMD EPYC)."]}